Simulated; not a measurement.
{"property": "migration barrier of a dopant or an impurity", "host": "GeO2", "host_structure": "α-quartz", "guest": "Fe", "defect": "interstitial Fe", "charge": 2, "unpaired_electrons": 4, "choice_of_charge": "A rough first look in r²SCAN tried the charges +3, +2, +1 and 0. This one was taken as the lowest of those over part of the gap. It needn't be the stable one at a given Fermi level.", "definition": "The highest point of the lowest path that was found on which the guest can travel without end in at least one direction, counted from the defect's lowest form (a form is a relaxed local minimum), at a fixed charge and spin. As for diffusion in equilibrium, the path needn't pass through that form, though a guest that starts there has to get out of it first. The guest may take a host atom's site while that atom stays beside it (within 3.3 Å for the lowest form, unless the path has a lower one, and about 4.7 Å on the way, or 0.3 Å more in the larger cell). It leaves out the energy to form the defect, and any trapping at others.", "method": "Plane-wave PAW DFT in our DFT code, on the host's r²SCAN lattice, with the supercell fixed and all atoms free. Forms were relaxed from many starts and joined by climbing-image elastic bands, in r²SCAN at 420 eV, in 72 sites with one mean-value k-point. The search then went on from its low forms and hops in 243 sites with the Γ point. In all it took 100 relaxations and 49 bands in r²SCAN. r²SCAN's barrier is from single points on the deciding structures, at 520 eV with one mean-value k-point. HSE06's adds to each of those the change from r²SCAN to HSE06 in the 72-site cell, where both relaxed the forms and the bands. HSE06 had no search of its own. The number of unpaired electrons was held, and a path on which it changes could be lower. A charged cell has a uniform background, and no correction, which would nearly cancel in a barrier. There is no zero-point, thermal, spin–orbit or added dispersion term.", "known_errors": "Against measured barriers of interstitials, r²SCAN missed 13 in covalent semiconductors, mostly silicon, by 0.11 eV on average (at worst 0.75 too low); 5 of H, Li and He in TiO₂, SnO₂ and In₂O₃ by 0.42 eV on average (at worst 1.15 too low); and 10 loosely measured ones, most in nitrides, by 0.43 eV on average (at worst 1.15 too low). HSE06 did about as well. None was of a halogen or in HfO₂, ZrO₂ or Al₂O₃, and a measured barrier can include trapping or be along a harder direction. The search can miss a lower form or path. A second one, with other random starts and twice the effort, moved 3 of 97 barriers by over 0.1 eV. VASP, on the same structures, came within 0.02 eV of 18 r²SCAN barriers of closed-shell defects in hosts with a gap, on average, and 0.11 at worst.", "migration_barrier_eV": {"r2SCAN": 0.11, "HSE06": 0.1}, "r2SCAN_barrier_is_for_travel": "along [0 0 1]", "directions": {"about": "These are r²SCAN's as relaxed, and those by extent count from form A. Directions and planes are in the conventional cell, and stand for their equivalents, which together may span more dimensions than one path does. All but the lowest had a lighter search, and so are upper bounds.", "r2SCAN_barriers_by_extent_of_travel_eV": {"along [0 0 1]": 0.11, "in all three dimensions": 1.37}}, "path": {"about": "Structures and energies here are r²SCAN's as relaxed, before the final single points, and energies count from form A. A letter stands for all of a form's copies by symmetry, and a hop may be taken either way. Up to five of the lowest forms are listed, with those on the path. Other atoms than those named may lie well off their sites.", "forms": {"A": {"r2SCAN_energy_eV": 0.0, "is": "Fe between the sites. Nearest to the guest are 6 O at 2.06 to 2.33 Å."}, "B": {"r2SCAN_energy_eV": 0.02, "is": "Fe between the sites. Nearest to the guest are 4 O at 2.01 to 2.03 Å."}, "C": {"r2SCAN_energy_eV": 0.03, "is": "Fe between the sites. Nearest to the guest are 4 O at 2.00 to 2.02 Å."}}, "hops": [{"hop": 1, "between": ["C", "C"], "largest_moves": "Fe by 1.9 Å", "r2SCAN_energies_along_it_eV": [0.03, 0.08, 0.11, 0.1, 0.05, 0.03], "is_the_highest": true, "its_moments_or_occupations_change_on_the_way": true}], "a_sequence_of_hops_that_repeats": [1], "at_the_highest_saddle": "Nearest to the guest are 2 O at 1.96 Å and 2 O at 2.27 Å.", "r2SCAN_top_of_the_lowest_path_found_that_passes_through_A_as_relaxed_eV": 0.2}, "r2SCAN_as_relaxed_by_sites_in_the_supercell_eV": {"72": 0.14, "243": 0.11, "72, for the larger cell's form and saddle": 0.15}, "structures": {"about": "The cells are the host's r²SCAN ones. The atoms are those within 4.5 Å of the guest, in Å from it, as r²SCAN relaxed them. The saddle needn't lie beside the lowest form.", "space_group": "P3_121 (152)", "conventional_cell_ang": [[4.986, 0.0, 0.0], [-2.493, 4.318, 0.0], [0.0, 0.0, 5.677]], "supercell_ang": [[-7.48, 12.955, 0.0], [-7.48, -12.955, 0.0], [0.0, 8.637, 17.032]], "lowest_form": ["Fe 0.00 0.00 0.00", "O -1.06 -1.73 -0.38", "O 2.02 0.05 0.38", "O -1.28 1.12 -1.31", "O -0.32 1.67 1.31", "O 1.10 0.41 -2.02", "O -0.90 -0.74 2.02", "Ge -2.20 -1.36 0.97", "Ge 2.28 1.23 -0.97", "Ge -0.44 0.70 -2.86", "Ge -0.39 0.73 2.86", "O -3.20 -0.05 0.41", "O 1.65 2.74 -0.41", "Ge -3.03 1.07 -0.93", "Ge 0.59 3.16 0.93", "Ge -0.42 -3.30 -0.98", "Ge 3.07 -1.29 0.98", "O 1.21 -2.93 -1.46", "O 1.93 -2.51 1.46", "O -1.00 -0.84 -3.37", "O 1.23 0.45 3.38", "O 4.00 -1.65 -0.44", "O -0.57 -4.29 0.44", "O -3.14 -2.65 1.55", "O 3.87 1.40 -1.55", "O -0.53 4.35 0.38", "O -3.50 2.64 -0.38", "O -3.74 0.48 -2.39", "O 1.45 3.48 2.40"], "highest_saddle": ["Fe 0.00 0.00 0.00", "O 1.46 -1.25 -0.42", "O -1.81 0.64 0.41", "O 0.33 1.73 1.43", "O 1.33 1.16 -1.43", "O 0.39 -1.45 1.96", "O -1.46 -0.39 -1.96", "Ge -1.32 2.27 1.04", "Ge 2.62 0.00 -1.05", "Ge 1.47 -2.44 0.96", "Ge -2.85 0.06 -0.96", "O 3.44 0.42 0.41", "O -1.36 3.19 -0.41", "O -2.00 -2.52 1.42", "O -1.18 -2.99 -1.42", "Ge -1.15 -1.85 2.79", "Ge -1.03 -1.92 -2.80", "O -1.76 -0.31 3.31", "O 0.62 -1.68 -3.31", "Ge 1.33 2.37 2.80", "Ge 1.39 2.33 -2.80", "O 0.84 -3.93 0.39", "O -3.82 -1.24 -0.40", "O -2.08 2.81 2.46", "O 3.48 -0.40 -2.47", "O 3.06 -2.64 1.55", "O -3.82 1.33 -1.56", "Ge -3.67 -2.35 0.97", "Ge -0.20 -4.35 -0.97"]}, "warnings_in_any_run_including_those_set_aside": {"cutoff_below_recommended": "The cutoff of 420 eV is below the recommended 500 eV.", "changed_orbitals": "An atom's p, d or f electrons moved to other orbitals or atoms between two SCF runs.", "changed_spin": "The magnetic moment of an atom or the cell changed by 0.2 Bohr magnetons between two SCF runs.", "neb_electronic_states": "The barrier may be based on energies from two different electronic states.", "neb_end_point": "The first end point is at least 0.018 eV higher than another geometry on the same side of the energy maximum, so the barrier from this end point is underestimated."}, "run_times": ["a first look at one charge, with several r²SCAN relaxations side by side, in our DFT code (73 atoms): 568 s on 16 vCPUs (AMD EPYC).", "a stretch of the search, which is many r²SCAN relaxations and elastic bands, in our DFT code, 5 runs (73 to 244 atoms): 1,859 to 8,359 s each on 16 vCPUs (AMD EPYC).", "r²SCAN single point, in our DFT code, 4 runs (73 atoms): 15 to 32 s each on 16 vCPUs (AMD EPYC).", "r²SCAN single point, at the higher cutoff and on the finer mesh, in our DFT code, 4 runs (244 atoms): 190 to 302 s each on 16 vCPUs (AMD EPYC).", "relaxations in r²SCAN and then in HSE06, in our DFT code, 2 runs (73 atoms): 181 to 207 s each on 16 vCPUs (AMD EPYC).", "elastic bands in r²SCAN and then in HSE06, with their ends' relaxations, in our DFT code, 2 runs (73 atoms): 1,405 to 1,553 s each on 16 vCPUs (AMD EPYC).", "HSE06 single point, in our DFT code (73 atoms): 107 s on 16 vCPUs (AMD EPYC)."]}